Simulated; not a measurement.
{"formula": "Zr2RuPdSb2", "space_group": "I-42d", "property": "relaxed structure and formation energy", "method": {"name": "r²SCAN", "program": "dft", "known_error": "On compounds other than oxides and halides in our tests, it missed measured formation enthalpies by 0.06 eV per atom and volumes by 1.6% on average. Its competing phases and elements may have used one too. Put on one zero, their energies agreed within 0.13 meV per atom in nine of ten, but about one magnetic run in fifty ended in another state."}, "notes": ["A learned potential took the relaxation's first steps, and DFT finished it. No distortion of lower symmetry was looked for, except any that an order of spins or orbitals brings, so the crystal may be unstable against one.", "The values with spin–orbit coupling rest on a further run, with no atom moved. All the others leave it out.", "The hull is built from a list of measured and predicted phases of these elements, in the same method. Most of those were relaxed by a learned potential and then loosely by DFT, which in a few left the potential's cell as it was.", "In our tests the cohesive energies of 22 transition metals missed by 0.4 eV per atom on average, and a compound carries its elements' errors in proportion.", "Our list of phases has no other structure of this formula, so none was compared."], "caution": "Some of these results are doubtful; see the notes after them.", "structure": {"cell": {"a": 6.336, "c": 12.638}, "sites": [["Zr", "8d", 0.2443, 0.25, 0.125], ["Ru", "4a", 0, 0, 0], ["Pd", "4b", 0, 0, 0.5], ["Sb", "8d", 0.7559, 0.25, 0.125]], "relaxed_in": "r²SCAN", "before_relaxation": {"source": "a calculated one from the Open Quantum Materials Database", "space_group": "I-42d", "cell": {"a": 6.365, "c": 12.697}, "sites": [["Zr", "8d", 0.2439, 0.25, 0.125], ["Ru", "4a", 0, 0, 0], ["Pd", "4b", 0, 0, 0.5], ["Sb", "8d", 0.7556, 0.25, 0.125]]}}, "values": {"formation_energy_eV_per_atom": -0.916, "energy_above_hull_meV_per_atom": 0, "cohesive_energy_eV_per_atom": 5.39, "band_gap_eV": 0.97, "gap_is_direct": false, "least_direct_gap_eV": 1.22, "density_g_per_cm3": 8.29, "volume_Å3_per_atom": 21.14, "magnetic_order": "none", "formation_energy_with_spin_orbit_eV_per_atom": -0.912, "band_gap_with_spin_orbit_eV": 0.93, "least_direct_gap_with_spin_orbit_eV": 1.19, "dimensions_of_bonding": 3, "is_polar": false, "nearest_neighbours_Å": {"Ru–Sb": 2.72, "Zr–Ru": 2.72, "Zr–Pd": 2.76}, "neighbours": {"Zr": "2 Ru at 2.72 Å, 2 Pd at 2.76 Å and 6 Sb at 3.09 to 3.24 Å", "Ru": "4 Sb at 2.72 Å and 4 Zr at 2.72 Å", "Pd": "4 Zr at 2.76 Å and 4 Sb at 2.76 Å", "Sb": "2 Ru at 2.72 Å, 2 Pd at 2.76 Å and 6 Zr at 3.09 to 3.24 Å"}, "lowest_mixture_of_other_formulas": [{"formula": "Zr3Pd4Sb4", "space_group": "I-42m", "share_of_atoms": 0.458, "formation_energy_eV_per_atom": -0.832, "structure_is_from": "OQMD"}, {"formula": "Zr2Ru3Sb2", "space_group": "R3m", "share_of_atoms": 0.356, "formation_energy_eV_per_atom": -0.698, "structure_is_from": "OQMD"}, {"formula": "Zr10Sb7", "space_group": "P-31m", "share_of_atoms": 0.157, "formation_energy_eV_per_atom": -0.831, "structure_is_from": "our own calculations"}, {"formula": "ZrRu", "space_group": "Pm-3m", "share_of_atoms": 0.028, "formation_energy_eV_per_atom": -0.72, "structure_is_from": "the Materials Project"}], "energy_above_that_mixture_meV_per_atom": -135}, "notes_on_the_results": {"notes": ["The formation energy is relative to ω-Zr (lower in r²SCAN than its usual form), hcp Ru, fcc Pd (ferromagnetic in r²SCAN, unlike the real metal; the moments lower it by about 10 meV per atom) and rhombohedral Sb.", "The relaxed crystal is itself among the listed phases, one from OQMD.", "No moments survive from a start with parallel spins.", "The band gap is indirect, from Γ to a point near k = (0, 0, 0.74). The least direct gap lies at a point near k = (0.08, 0, 0.29). Here k is in the reciprocal axes of the conventional cell.", "Without spin–orbit coupling, a narrow gap in r²SCAN of a compound of Sb, Te, Hg or Tl can be too wide as well as too narrow."]}, "run_times": {"relaxation_and_ground_state": ["The learned potential PET-MAD, first guess at the structure, which DFT may not use (12 atoms): 10 s on 4 vCPUs (AMD EPYC).", "r²SCAN single point, 3 runs (12 atoms): from 16 s (36 k-points, spin-polarised) to 18 s (75 k-points) on 4 vCPUs, summing to 51 s.", "r²SCAN relaxation (12 atoms, 36 k-points, 5 steps): 28 s on 4 vCPUs (Intel Xeon).", "r²SCAN single point with band energies (12 atoms, 5×5×5 k-mesh, bands at 62 k-points): 14 s on 16 vCPUs (AMD EPYC).", "r²SCAN single point with band energies, 2 runs (12 atoms, 5×5×5 k-mesh): 28 s (bands at 19 k-points) and 51 s (bands at 10 k-points) on 4 vCPUs.", "r²SCAN+SOC single point with band energies (12 atoms, 75 k-points, bands at 11 k-points): 26 s on 16 vCPUs (AMD EPYC).", "Together these used 22 vCPU-minutes."]}}